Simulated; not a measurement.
{"formula": "Sr2Pt3InSi4", "space_group": "P-4m2", "property": "optical response and colour of a metal", "method": {"name": "r²SCAN", "program": "dft", "known_error": "In our tests on 21 metals, its reflectance near 633 nm missed the measured one by 4 percentage points in the median, but by 19 to 28 in copper, TiN and AuAl₂, and in an earlier test by 38 in VN."}, "notes": ["The spectrum is that of independent particles, without local fields or spin–orbit coupling. The free electrons' damping isn't calculated, but taken as 0.1 eV. The transitions between bands are smeared by 0.1 eV, and their lifetimes, which would smooth peaks and dips, are left out.", "A reflectance is a flat surface's at normal incidence, and the colour is that of its mirror reflection in daylight. They and ε are means over polarisations. The film is free-standing and has that mean ε, and the sunlight is AM1.5G. The sphere is far smaller than the wavelength, and a value for a range is a mean over photon energy.", "The lowest plasmon is taken as the first energy at which ε₁ rises through zero with an ε₂ under 2, or under 5 if that zero is sharp. The strongest peak of energy loss can lie far higher. Over 8 eV ε₁ often grazes zero, so the plasmon can be many eV wide, and another zero could have counted. Its energy hasn't been tested against measurement."], "structure": {"cell": {"a": 4.303, "c": 10.362}, "sites": [["Sr", "2g", 0, 0.5, 0.259], ["Pt", "1a", 0, 0, 0], ["Pt", "2g", 0, 0.5, 0.6144], ["In", "1b", 0.5, 0.5, 0], ["Si", "1c", 0.5, 0.5, 0.5], ["Si", "1d", 0, 0, 0.5], ["Si", "2g", 0, 0.5, 0.8493]], "relaxed_in": "r²SCAN", "starting_structure": "a calculated one from the Alexandria database"}, "values": {"unscreened_plasma_energy_of_free_electrons_eV": 4.95, "least_unscreened_plasma_energy_over_polarisations_eV": 3.72, "polarisation_of_plasmon_and_onset": "across c", "lowest_plasmon_eV": 15.31, "interband_onset_eV": null, "reflectance_percent": {"450 nm": 41, "550 nm": 43, "633 nm": 55, "650 nm": 57}, "permittivity_at_633_nm": {"ε1": -4.9, "ε2": 11}, "interband_ε2": {"0.5 eV": 62, "0.75 eV": 31, "1 eV": 20, "1.25 eV": 18, "1.5 eV": 18, "2 eV": 10, "3 eV": 11, "5 eV": 7.8}, "plasmonic_quality_−ε1/ε2_at_633_nm": 0.44, "colour_CIELAB": {"L*": 73, "a*": 7, "b*": 4, "C*": 8}, "sunlight_absorbed_by_an_opaque_piece_percent": 42, "daylight_through_a_10_nm_film_percent": 40, "width_of_hyperbolic_range_eV": 0.0, "absorption_of_a_small_sphere_in_water_um2_per_um3": {"400 to 700 nm": 22, "700 to 1350 nm": 7.0}, "mean_interband_ε2_from_800_to_2500_nm": 26}, "ground_state": {"method": "r²SCAN", "program": "dft", "energy_above_hull_meV_per_atom": 36, "magnetic_order": "none"}, "notes_on_the_results": {"notes": ["The free electrons' plasma energy is 4.95 eV (5.5 across c and 3.7 along c). The plasmon is given for light polarised across c, where the crystal conducts best. That polarisation's ε₁ first rises through zero at 2.20 eV, but with an ε₂ of 9.2 that is too damped to count as a plasmon. The lowest zero that is sharp, or has little loss, is the plasmon at 15.31 eV.", "For light polarised across c, the ε₂ of the transitions between bands is already over 1 at 0.3 eV, the lowest energy that is looked at, so no onset is given. A clear window, in which it stays under 1 just above the plasmon, is looked for only where the plasmon lies under 5 eV.", "At 633 nm, depending on the polarisation, it reflects 54% across c and 57% along c, a contrast of 3 points.", "The absorption of a small sphere of it in water has no strong, clear peak between 0.5 and 5 eV, but rises to 57 μm² per μm³ by 5 eV. The sphere's plasmon needs ε₁ near −3.5 and a small ε₂.", "From 4.90 eV to 6.91 eV, ε₁ is negative for one polarisation and positive for another, and that is the widest of several such stretches. But to count as hyperbolic it has to be larger in size than ε₂ in both, and no such range is 0.05 eV wide. Within that stretch it comes nearest at 6.46 eV, where ε is 0.68 + 5.9i across c and −0.62 + 5.1i along c."]}, "run_times": {"this_property": ["r²SCAN single point with independent-particle optics (10 atoms, 294 k-points, 147-point k-mesh for the optics, 135 bands, k·p interpolation between the k-points): 83 s on 4 vCPUs (AMD EPYC)."]}}